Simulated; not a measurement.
{"formula": "RbLaMgTe3", "space_group": "Cmcm", "property": "orbital make-up of the electronic states", "method": {"name": "r²SCAN+rVV10, with Löwdin's projections of the states", "program": "our DFT code", "known_error": "In our tests on 61 crystals, our DFT code and VASP agreed within 0.05 eV on a centre and 1 point on a share nine times in ten, but another choice of orbitals often changes a share by 10 to 60% of itself, and typically moves a centre by 0.1 eV, or by 0.3 for an early metal's d and 0.7 for a metal's p."}, "notes": ["Our DFT code projects the states on free atoms' orbitals, made orthogonal by Löwdin's method, and our own script averages over energy, so counts and shares are approximate.", "A shell's centre is the mean energy of the middle 80% of its filled states, over all its element's atoms, and its marks are the means around their 10% and 90% points. Its count includes its share of the bonds, so a formally empty shell has one too.", "Energies are from the valence-band top, and states are counted down to −12 eV, or −17 for Rb 4p, La 5d, Te 5s and Te 5p. A shell may have gaps between its marks, so its centre is a mean and needn't be a level. Weight in a distant band can pull a mark far out, and the centre too.", "The shares of the highest filled and the lowest empty state are means over any states that are degenerate with them. Those within 0.3 eV can differ, since a flatter band nearby can outweigh that state.", "The rest of the states lies in shells that aren't named, such as most elements' outer s, or in no orbital, as between the atoms. Most metals' empty p shells aren't projected on, so their neighbours' counts and shares take in part of that weight.", "The d shell of La is wide enough to take in part of the neighbours' states, so its weight in the filled states can be too high.", "The f shell of La is empty in the free atom, so its count is mixed in from other states, and its weight in the filled states depends much on the projection.", "r²SCAN puts the empty f levels of La too low, so their share of the lowest empty states can be too high.", "These states are calculated without spin–orbit coupling, which would split Rb 4p and Te 5p.", "The remaining notes are on the crystal's structure and ground state.", "The gap in r²SCAN+rVV10 is typically 20 to 30% too narrow, by our tests.", "With spin–orbit coupling a gap in r²SCAN+rVV10 is usually too narrow, so it needn't be nearer the real one than the gap without."], "values": {"filled_shells": {"Rb 4p": {"electrons_per_atom": 6.0, "centre_eV": -10.75, "lower_mark_eV": -10.9, "upper_mark_eV": -10.4}, "La 5d": {"electrons_per_atom": 1.9, "centre_eV": null, "lower_mark_eV": null, "upper_mark_eV": -0.9}, "La 4f": {"electrons_per_atom": 0.2, "centre_eV": -0.71, "lower_mark_eV": -2.8, "upper_mark_eV": -0.1}, "Te 5s": {"electrons_per_atom": 1.8, "centre_eV": -9.77, "lower_mark_eV": -10.5, "upper_mark_eV": -8.9}, "Te 5p": {"electrons_per_atom": 4.9, "centre_eV": -1.34, "lower_mark_eV": -2.7, "upper_mark_eV": -0.4}}, "shares_within_0.3_eV_of_the_valence_band_top_percent": {"Te 5p": 91, "La 4f": 4, "La 5d": 1, "the rest": 3}, "shares_within_0.3_eV_of_the_conduction_band_bottom_percent": {"La 5d": 74, "Te 5p": 6, "La 4f": 5, "the rest": 14}, "shares_of_the_highest_filled_state_percent": {"Te 5p": 91, "La 4f": 7, "the rest": 2}, "shares_of_the_lowest_empty_state_percent": {"La 5d": 72, "Te 5p": 7, "the rest": 21}}, "structure": {"cell": {"a": 4.658, "b": 15.829, "c": 12.31}, "sites": [["Rb", "4c", 0, 0.2532, 0.25], ["La", "4a", 0, 0, 0], ["Mg", "4c", 0, 0.537, 0.25], ["Te", "4c", 0, 0.9329, 0.25], ["Te", "8f", 0, 0.3672, 0.5625]], "relaxed_in": "r²SCAN+rVV10", "starting_structure": "a calculated one from the Alexandria database"}, "ground_state": {"method": "r²SCAN+rVV10", "program": "our DFT code", "energy_above_hull_meV_per_atom": 16, "magnetic_order": "none"}, "notes_on_the_results": {"notes": ["Part of La 5d lies far down, among the s bands, which pull its lower mark down to −8.4 eV, and can pull its centre too, which comes out at −2.16 eV, so neither is given as a value.", "The highest energy at which Rb 4p holds most of the states is −10.64 eV, and the next band begins 0.10 eV above that."]}, "run_times": {"this_property": ["Our DFT code, r²SCAN+rVV10 single point with density of states (12 atoms, 108 k-points, 845-point k-mesh for the density of states): 58 s on 16 vCPUs (Intel Xeon)."]}}